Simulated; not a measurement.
{"formula": "Cu2GaAlO4", "space_group": "P-3m1", "property": "point defect", "of": {"defect": "Ho on Cu's site"}, "method": {"name": "HSE06 supercell at one k-point, with the atoms held where r²SCAN left them after a search in PBEsol, and corrected for its size, with the 4f electrons of Ho held in the core, as many as Ho³⁺ has", "program": "VASP 6.6.1, with our DFT code for the band gap and the permittivities, and pydefect 0.10.1 for the correction", "known_error": "This sort of defect wasn't checked systematically, but donors' levels deeper than 0.1 eV were 0.3 eV from measured ones on average, and anion vacancies' 0.5 eV; any level at which the 4f shell of Ho gains or loses an electron is missing, and so is any charge that needs one."}, "notes": ["Charges from +2 to 0 were calculated, in a supercell of 96 atoms whose images lie 10.1 Å apart. There, at one mean-value k-point, away from Γ, VASP relaxed eleven defect structures with PBEsol, and then, with r²SCAN, the best at each charge that the defect held. A relaxation stops, often at its first step in the second functional, once it is predicted to gain under 4 meV more in the first or 8 meV in the second, and that gain is counted. One that runs out of steps may have up to 50 meV left. The size correction (after Kumagai and Oba) uses a static permittivity of 6.8 to 10.7 by axis.", "Only the nearest neighbours are listed, so longer bonds may be left out.", "The remaining notes are on the crystal's structure and ground state.", "r²SCAN binds monovalent Cu in oxides too weakly against divalent Cu and the metal, by about 0.1 eV for each Cu atom in our test against measurement. So it makes Cu₂O unstable against CuO and Cu, though the real one is stable.", "r²SCAN puts Cu's and Ag's filled d levels too high, so such a compound's gap is typically 0.8 to 1.5 eV too narrow, and can close."], "caution": "Some of these results are doubtful; see the notes after them.", "structure": {"cell": {"a": 2.905, "c": 11.375}, "sites": [["Cu", "2d", "1/3", "2/3", 0.2534], ["Ga", "1a", 0, 0, 0], ["Al", "1b", 0, 0, 0.5], ["O", "2d", "1/3", "2/3", 0.0905], ["O", "2d", "1/3", "2/3", 0.4167]], "relaxed_in": "r²SCAN", "starting_structure": "a calculated one from the Open Quantum Materials Database"}, "values": {"host_band_gap_eV": 2.89, "stable_charges": [2, 1, 0], "further_charges_may_be_stable": true, "transition_levels": [{"charges": "+2/+1", "above_valence_band_eV": null, "below_conduction_band_eV": null}, {"charges": "+1/0", "above_valence_band_eV": null, "below_conduction_band_eV": null}]}, "ground_state": {"method": "r²SCAN", "program": "our DFT code", "energy_above_hull_meV_per_atom": 10, "magnetic_order": "none"}, "notes_on_the_results": {"notes": ["VASP then ran HSE06 on three of the defect's structures and on the perfect cell, with the atoms held. Those are the states that were stable in r²SCAN or might become so, and the hybrid hasn't tested any other charge. The valence-band top is the perfect cell's highest level, moved by r²SCAN's step from its k-point to the true top, and the gap of 2.9 eV is HSE06's by our DFT code.", "A carrier that is widely spread in r²SCAN isn't shown to be localised in the hybrid. In so small a cell its exchange with itself and the size correction then make its level too deep, so that isn't settled.", "As the Fermi level rises through the gap, the defect's charge goes from +2 to +1, then 0. (+2/+1) isn't settled, and came out 2.19 eV above the valence-band top and 0.70 eV below the conduction-band bottom. (+1/0) isn't settled, and came out 2.76 eV above the valence-band top and 0.12 eV below the conduction-band bottom. No negative state was found to be stable in the gap.", "Counting from the valence-band top, the study from r²SCAN's energies, in the same gap, has (+2/+1) at 2.49 eV; (+1/0) at 2.55 eV.", "At a charge of +2, it has 3 O at 2.14 to 2.60 Å, where Cu had 2 O at 1.86 Å, and lies 1.2 Å off the site. At a charge of +1, with one unpaired electron, it has 2 O at 2.15 Å, where Cu had 2 O at 1.86 Å, and lies 1.1 Å off the site. At a charge of 0, it has 2 O at 2.07 Å, where Cu had 2 O at 1.86 Å.", "The 4f electrons of Ho are held in the core, so any band edge, level or trapping that they would bring is left out. No run was made at a negative charge, since the search stops where PBEsol shows no level of the defect's own for more electrons, so such a state isn't ruled out.", "HSE06 often makes so wide a gap too narrow, by a few tenths of an eV or, in the widest, by over 2 eV, so levels may lie further from one edge or both than is given, and one just inside the true gap may be missed."]}, "run_times": {"this_property": ["Our DFT code, r²SCAN single point (8 atoms, 128 k-points): 5 s on 4 vCPUs (AMD EPYC).", "Our DFT code, HSE06 single point with band energies (8 atoms, 128 k-points, bands at 3 k-points): 24 s on 16 vCPUs (AMD EPYC).", "Our DFT code, r²SCAN single point with band energies (8 atoms, 300 k-points, bands at 4 k-points): 7 s on 4 vCPUs (AMD EPYC).", "Our DFT code, r²SCAN DFPT Γ-point phonons, permittivity and Born charges with their ground state (8 atoms, 225 k-points, further k-points of its own for the field's response): 20 s on 16 vCPUs (AMD EPYC).", "pydefect, finite-size charge corrections, 10 runs: 2 to 3 s each on 4 vCPUs (AMD EPYC), summing to 28 s.", "Its runs, timed or not, include those on the perfect crystal, and the semilocal search for the defect's structures."]}}